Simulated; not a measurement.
{"formula": "Ba2Mg2As2O", "space_group": "C2/m", "property": "refractive index and optical absorption", "method": {"name": "r²SCAN by independent particles, moved to HSE06's gap, without excitons, local fields, phonons or spin–orbit coupling", "program": "dft", "known_error": "In our tests on 54 crystals with direct gaps over 1.2 eV, it missed the refractive index measured below the gap by 3% on average, while Abbe numbers were about a quarter too high, and absorption near the edge was often only half the measured."}, "notes": ["The onsets share the error of HSE06's gap. In our tests on 150 semiconductors to which it gave 1 to 4 eV, HSE06 missed the measured gap by 0.3 eV on average, and was up to about 1 eV too narrow in ionic ones.", "Coordinates of k are in the reciprocal axes of the conventional cell.", "The remaining notes are on the crystal's structure and ground state.", "The gap in r²SCAN is typically 20 to 30% too narrow, by our tests."], "caution": "Some of these results are doubtful; see the notes after them.", "values": {"refractive_index_at_long_wavelengths": 2.65, "electronic_permittivity": 7.02, "refractive_index_at_589_nm": 3.01, "refractive_index_at_589_nm_by_polarisation": {"at 7° from a": 2.93, "along b": 3.02, "nearly perpendicular to the ab plane": 3.08}, "birefringence_at_long_wavelengths": 0.086, "birefringence_at_589_nm": 0.147, "abbe_number": null, "onset_of_direct_absorption_at_1_per_μm_eV": 2.33, "onset_above_band_gap_eV": 0.44, "onset_of_direct_absorption_at_10_per_μm_eV": 2.71, "direct_absorption_at_589_nm_per_μm": 0.19, "efficiency_of_an_ideal_solar_cell_0.5_μm_thick_by_direct_absorption_percent": 14.2}, "structure": {"cell": {"a": 12.26, "b": 4.296, "c": 7.592, "beta": 122.08}, "sites": [["Ba", "4i", 0.4502, 0, 0.698], ["Mg", "4i", 0.181, 0, 0.0736], ["As", "4i", 0.189, 0, 0.723], ["O", "2a", 0, 0, 0]], "relaxed_in": "r²SCAN", "starting_structure": "a calculated one from the Open Quantum Materials Database"}, "ground_state": {"method": "r²SCAN", "program": "dft", "energy_above_hull_meV_per_atom": 56, "magnetic_order": "none"}, "notes_on_the_results": {"notes": ["Every transition is moved up by 0.30 eV, which makes the least direct gap 1.90 eV, as in HSE06. That is also its band gap.", "The transition across r²SCAN's least direct gap, at the zone-boundary point k = (1, 0, 0), is forbidden or nearly so: its Kane energy 2|p|²/m is under 0.01 eV. The first transition at that point whose mean Kane energy is 1 eV or more lies 0.62 eV higher.", "Direct absorption that is under 1 per μm, but can still matter in a thick piece, begins at the least direct gap of 1.90 eV.", "Some polarisation reaches 1 per μm at 2.23 eV, and at 2.47 eV all of them do, a spread of 0.24 eV. The first polarisation lies along b and the last at 51° from a, 90° apart.", "Up to 9 eV, the mean ε₂, smoothed, has a peak of 11 at 4.2 eV.", "Light of 589 nm lies above the direct gap, so the index there is the real part of a complex one, which we haven't tested and which can change fast with the wavelength. The mean index rises by 0.4383 from 656 to 486 nm, for an Abbe number of 4.6, which doesn't count, since the crystal absorbs at or near those wavelengths.", "Sunlight (AM1.5G) offers 17.2 mA/cm² above the band gap of 1.89 eV, of which a film 500 nm thick on a mirror, with no reflection at its front, absorbs 9.8. With only the radiative loss of a perfect absorber with that gap, a film's efficiency would be 14.2%."]}, "run_times": {"this_property": ["HSE06 single point with band energies (7 atoms, 72 k-points, bands at 3 k-points): 22 s on 16 vCPUs (AMD EPYC).", "r²SCAN single point with independent-particle optics, 2 runs (7 atoms, 108 k-points): 17 s (1 k-point for the optics, 23 empty bands) and 9.0 min (42 empty bands) on 4 vCPUs (AMD EPYC).", "Together these used 43 vCPU-minutes."]}}